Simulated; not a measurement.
{"formula": "LiHI", "space_group": "C2/m", "property": "spin–orbit splittings at the band edges", "method": {"name": "r²SCAN with spin–orbit coupling", "program": "dft", "known_error": "In our tests on 11 semiconductors with no atom heavier than tellurium, r²SCAN's split-off energies were typically 5% under the measured ones (in Carrier and Wei, arXiv:cond-mat/0403409), while its gaps are usually too narrow, and its spin splittings have had only one test against measurement (Sakano et al., arXiv:1205.3005)."}, "notes": ["The bands, and so the gap, were made self-consistent with spin–orbit coupling, with no atom moved.", "The crystal has an inversion, which with time reversal keeps every level twofold, so no band's spins are split.", "Coordinates of k are in the reciprocal axes of the conventional cell.", "The remaining notes are on the crystal's structure and ground state.", "The gap in r²SCAN+rVV10 is typically 20 to 30% too narrow, by our tests.", "With spin–orbit coupling a gap in r²SCAN+rVV10 is usually too narrow, so it needn't be nearer the real one than the gap without."], "structure": {"cell": {"a": 7.978, "b": 4.623, "c": 8.465, "beta": 90.56}, "sites": [["Li", "4i", 0.1664, 0, 0.373], ["H", "4i", 0.4593, 0, 0.9782], ["I", "4i", 0.1685, 0, 0.7061]], "relaxed_in": "r²SCAN+rVV10", "starting_structure": "a calculated one from the Alexandria database"}, "values": {"r²SCAN_gap_without_the_coupling_eV": 5.27, "r²SCAN_gap_with_the_coupling_eV": 4.99, "valence_top_at": "zone-boundary point k = (0, 0, 0.5)", "conduction_bottom_at": "zone-boundary point k = (1, 0, −0.5)", "valence_spin_splitting_meV": 0, "valence_spin_splitting_coefficient_α_eV_Å": 0, "conduction_spin_splitting_meV": 0, "conduction_spin_splitting_coefficient_α_eV_Å": 0}, "ground_state": {"method": "r²SCAN+rVV10", "program": "dft", "energy_above_hull_meV_per_atom": 29, "magnetic_order": "none"}, "notes_on_the_results": {"notes": ["Without the coupling, neither edge is a threefold level that lies clear of the other bands, so no split-off energy is given."]}, "run_times": {"this_property": ["r²SCAN single point, 2 runs (6 atoms): 7 s (60 k-points) and 15 s (256 k-points) on 4 vCPUs (Intel Xeon).", "r²SCAN single point with band energies, 2 runs (6 atoms, 60 k-points): 4 s (bands at 14 k-points) and 15 s (bands at 114 k-points) on 4 vCPUs (Intel Xeon).", "r²SCAN+SOC single point with band energies (6 atoms, 60 k-points, with a search for the band edges over many further k-points): 7 s on 16 vCPUs (AMD EPYC).", "Together these used 4.6 vCPU-minutes."]}}